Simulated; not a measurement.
{"formula": "Tl3SbSe3", "space_group": "P2_13", "property": "orbital make-up of the electronic states", "method": {"name": "r²SCAN+rVV10, with Löwdin's projections of the states", "program": "our DFT code", "known_error": "In our tests on 61 crystals, our DFT code and VASP agreed within 0.05 eV on a centre and 1 point on a share nine times in ten, but another choice of orbitals often changes a share by 10 to 60% of itself, and typically moves a centre by 0.1 eV, or by 0.3 for an early metal's d and 0.7 for a metal's p."}, "notes": ["Our DFT code projects the states on free atoms' orbitals, made orthogonal by Löwdin's method, and our own script averages over energy, so counts and shares are approximate.", "A shell's centre is the mean energy of the middle 80% of its filled states, over all its element's atoms, and its marks are the means around their 10% and 90% points. Its count includes its share of the bonds, so a formally empty shell has one too.", "Energies are from the valence-band top, and states are counted down to −17 eV. A shell may have gaps between its marks, so its centre is a mean and needn't be a level. Weight in a distant band can pull a mark far out, and the centre too.", "The shares of the highest filled and the lowest empty state are means over any states that are degenerate with them. Those within 0.3 eV can differ, since a flatter band nearby can outweigh that state.", "The rest of the states lies in shells that aren't named, such as most elements' outer s, or in no orbital, as between the atoms.", "These states are calculated without spin–orbit coupling, which would split Sb 5p, Se 4p and Tl 6p.", "The remaining notes are on the crystal's structure and ground state.", "The gap in r²SCAN+rVV10 is typically 20 to 30% too narrow, by our tests.", "With spin–orbit coupling a gap in r²SCAN+rVV10 is usually too narrow, so it needn't be nearer the real one than the gap without."], "caution": "The crystal's structure or ground state is in some doubt; see the notes after the results.", "structure": {"cell": {"a": 9.45}, "sites": [["Tl", "4a", 0.0505, 0.0505, 0.0505], ["Tl", "4a", 0.5905, 0.5905, 0.5905], ["Tl", "4a", 0.8052, 0.8052, 0.8052], ["Sb", "4a", 0.3021, 0.3021, 0.3021], ["Se", "12b", 0.0529, 0.2368, 0.3962]], "relaxed_in": "r²SCAN+rVV10", "starting_structure": "a calculated one from the Materials Project"}, "values": {"filled_shells": {"Tl 6s": {"electrons_per_atom": 1.8, "centre_eV": -4.64, "lower_mark_eV": -6.2, "upper_mark_eV": -0.9}, "Tl 6p": {"electrons_per_atom": 1.1, "centre_eV": null, "lower_mark_eV": null, "upper_mark_eV": -1.0}, "Sb 5s": {"electrons_per_atom": 1.8, "centre_eV": -8.67, "lower_mark_eV": -13.5, "upper_mark_eV": -2.3}, "Sb 5p": {"electrons_per_atom": 2.6, "centre_eV": null, "lower_mark_eV": null, "upper_mark_eV": -1.2}, "Se 4p": {"electrons_per_atom": 4.5, "centre_eV": -2.16, "lower_mark_eV": -5.5, "upper_mark_eV": -0.6}}, "shares_within_0.3_eV_of_the_valence_band_top_percent": {"Se 4p": 68, "Tl 6s": 15, "Sb 5p": 6, "Tl 6p": 6, "Sb 5s": 4, "the rest": 2}, "shares_within_0.3_eV_of_the_conduction_band_bottom_percent": {"Tl 6p": 34, "Sb 5p": 26, "Se 4p": 21, "Sb 5s": 5, "Tl 6s": 3, "the rest": 11}, "shares_of_the_highest_filled_state_percent": {"Se 4p": 73, "Tl 6s": 12, "Tl 6p": 4, "Sb 5p": 4, "Sb 5s": 3, "the rest": 2}, "shares_of_the_lowest_empty_state_percent": {"Tl 6p": 37, "Sb 5p": 22, "Se 4p": 20, "Tl 6s": 4, "Sb 5s": 3, "the rest": 13}}, "ground_state": {"method": "r²SCAN+rVV10", "program": "our DFT code", "energy_above_hull_meV_per_atom": 0, "magnetic_order": "none"}, "notes_on_the_results": {"notes": ["Part of Tl 6p lies far down, among the s bands, which pull its lower mark down to −12.8 eV, and can pull its centre too, which comes out at −4.02 eV, so neither is given as a value.", "Part of Sb 5p lies far down, among the s bands, which pull its lower mark down to −10.4 eV, and can pull its centre too, which comes out at −3.65 eV, so neither is given as a value.", "The remaining notes are on the crystal's structure and ground state.", "Learned potentials relaxed some other structures of this formula and put them higher, and DFT didn't calculate them, so one may still be lower.", "The ground state's band edges weren't searched for again with spin–orbit coupling, so its gap with that may be too wide."]}, "run_times": {"this_property": ["Our DFT code, r²SCAN+rVV10 single point with density of states (28 atoms, 3×3×3 k-mesh, 6×6×6 k-mesh for the density of states): 90 s on 16 vCPUs (AMD EPYC)."]}}